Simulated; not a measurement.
{"formula": "Ca4MnN4", "space_group": "P-1", "property": "effective masses", "method": {"name": "r²SCAN without spin–orbit coupling or phonons, as the bare bands' conductivity masses, averaged over each edge's carriers at 300 K", "program": "The DFT code and BoltzTraP2 26.3.1"}, "notes": ["A carrier's mass is the harmonic mean over directions.", "The distance to the next band is the least at one k-point, among the states within 0.1 eV of the edge.", "The moments are held in their order, which a real crystal may have lost at 300 K. Another order, even of nearly the same energy, can halve or double a heavy mass.", "The remaining notes are on the crystal's structure and ground state.", "r²SCAN can choose the wrong magnetic order, or give one to a crystal that really has none."], "caution": "Some of these results are doubtful; see the notes after them.", "structure": {"cell": {"a": 5.951, "b": 5.924, "c": 8.658, "alpha": 71.28, "beta": 78.81, "gamma": 68.78}, "sites": [["Ca", "2i", 0.2118, 0.434, 0.3351], ["Ca", "2i", 0.2311, 0.9564, 0.118], ["Ca", "2i", 0.2716, 0.5142, 0.9299], ["Ca", "2i", 0.2739, 0.7845, 0.5233], ["Mn", "2i", 0.2769, 0.1519, 0.7471], ["N", "2i", 0.0261, 0.2943, 0.8886], ["N", "2i", 0.0795, 0.1738, 0.5931], ["N", "2i", 0.4728, 0.3612, 0.6968], ["N", "2i", 0.4937, 0.8361, 0.8472]], "relaxed_in": "r²SCAN", "starting_structure": "a calculated one from the Materials Project"}, "values": {"electron_mass_mₑ": 3.3, "electron_masses_by_direction_mₑ": {"at 2° from b": 1.4, "at 6° from the normal to the ab plane": 7.8, "normal to the bc plane": 12}, "electron_density_of_states_mass_mₑ": 3.7, "effective_density_of_conduction_states_at_300_K_per_cm3": 1.8e+20, "distance_to_the_next_conduction_band_of_its_spin_eV": 0.12, "hole_mass_mₑ": 21, "hole_masses_by_direction_mₑ": {"at 28° from [10−1]": 14, "at 13° from [1−11]": 24, "at 13° from b": 34}, "hole_density_of_states_mass_mₑ": 14, "effective_density_of_valence_states_at_300_K_per_cm3": 1.4e+21, "distance_to_the_next_valence_band_of_its_spin_eV": 0.0}, "ground_state": {"method": "r²SCAN", "program": "dft", "energy_above_hull_meV_per_atom": 73, "magnetic_order": "antiferromagnetic"}, "notes_on_the_results": {"notes": ["The gap of these bands, 0.34 eV, is well under HSE06's, 1.37, but HSE06 can overstate the gaps of such compounds, so either may be the nearer.", "The real crystal may be a metal, without these band edges.", "The magnetic cell is twice as large as the crystal's primitive cell. That folds the bands, so the next band can be the same one, brought from another wavevector.", "The remaining notes are on the crystal's structure and ground state.", "Another structure of this formula, one from the Materials Project in space group Pnma, lies 7 meV per atom below the crystal.", "Without a U, the gap in r²SCAN of a compound with moments on an open d shell can be several times too narrow."], "on_the_method": {"known_error": "We have no test on magnets or on bands as narrow as its electrons' and holes', whose masses depend strongly on the functional, and whose real carriers often hop as small polarons."}}, "run_times": {"this_property": ["r²SCAN single point with band energies, 6 runs (36 atoms, 200 k-points, spin-polarised): from 78 s (bands at 1 k-point) to 6.5 min (bands at 320 k-points) on 16 vCPUs (AMD EPYC), summing to 20 min.", "BoltzTraP2, band interpolation and Boltzmann transport (36 atoms, 12 bands, 464 irreducible k-points): 5 s on 4 vCPUs (AMD EPYC).", "Together these used 5.2 vCPU-hours."]}}